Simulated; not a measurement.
{"formula": "Ir2PdZn9", "space_group": "P4/mmm", "property": "optical response and colour of a metal", "method": {"name": "r²SCAN", "program": "dft", "known_error": "In our tests on 21 metals, its reflectance near 633 nm missed the measured one by 4 percentage points in the median, but by 19 to 28 in copper, TiN and AuAl₂, and in an earlier test by 38 in VN."}, "notes": ["The spectrum is that of independent particles, without local fields or spin–orbit coupling. The free electrons' damping isn't calculated, but taken as 0.1 eV. The transitions between bands are smeared by 0.1 eV, and their lifetimes, which would smooth peaks and dips, are left out.", "A reflectance is a flat surface's at normal incidence, and the colour is that of its mirror reflection in daylight. They and ε are means over polarisations. The film is free-standing and has that mean ε, and the sunlight is AM1.5G. The sphere is far smaller than the wavelength, and a value for a range is a mean over photon energy. The dip is the lowest clear local minimum from 390 to 750 nm, and its place is only rough.", "The lowest plasmon is taken as the first energy at which ε₁ rises through zero with an ε₂ under 2, or under 5 if that zero is sharp. The strongest peak of energy loss can lie far higher. Over 8 eV ε₁ often grazes zero, so the plasmon can be many eV wide, and another zero could have counted. Its energy hasn't been tested against measurement."], "values": {"unscreened_plasma_energy_of_free_electrons_eV": 5.8, "least_unscreened_plasma_energy_over_polarisations_eV": 4.86, "polarisation_of_plasmon_and_onset": "across c", "lowest_plasmon_eV": 14.91, "interband_onset_eV": null, "reflectance_percent": {"450 nm": 40, "550 nm": 54, "633 nm": 71, "650 nm": 73}, "permittivity_at_633_nm": {"ε1": -10, "ε2": 7.8}, "dip_in_reflectance": {"wavelength_nm": 420, "reflectance_percent": 38}, "interband_ε2": {"0.5 eV": 145, "0.75 eV": 70, "1 eV": 39, "1.25 eV": 21, "1.5 eV": 12, "2 eV": 7.3, "3 eV": 8.7, "5 eV": 8.5}, "plasmonic_quality_−ε1/ε2_at_633_nm": 1.3, "colour_CIELAB": {"L*": 80, "a*": 7, "b*": 16, "C*": 17}, "sunlight_absorbed_by_an_opaque_piece_percent": 29, "daylight_through_a_10_nm_film_percent": 44, "width_of_hyperbolic_range_eV": 0.0, "absorption_of_a_small_sphere_in_water_um2_per_um3": {"400 to 700 nm": 26, "700 to 1350 nm": 2.7}, "mean_interband_ε2_from_800_to_2500_nm": 50}, "structure": {"cell": {"a": 3.79, "c": 11.437}, "sites": [["Ir", "2g", 0, 0, 0.3372], ["Pd", "1a", 0, 0, 0], ["Zn", "1c", 0.5, 0.5, 0], ["Zn", "2e", 0, 0.5, 0.5], ["Zn", "2h", 0.5, 0.5, 0.3323], ["Zn", "4i", 0, 0.5, 0.17]], "relaxed_in": "r²SCAN", "starting_structure": "a calculated one from the Alexandria database"}, "ground_state": {"method": "r²SCAN", "program": "dft", "energy_above_hull_meV_per_atom": 35, "magnetic_order": "none"}, "notes_on_the_results": {"notes": ["The free electrons' plasma energy is 5.80 eV (6.2 across c and 4.9 along c). The plasmon is given for light polarised across c, where the crystal conducts best. That polarisation's ε₁ first rises through zero at 2.78 eV, but with an ε₂ of 7.5 that is too damped to count as a plasmon. The lowest zero that is sharp, or has little loss, is the plasmon at 14.91 eV.", "Up to 8 eV, the mean ε₂ of the transitions between bands has a local peak of 13 at 4.1 eV. For light polarised across c, the ε₂ of the transitions between bands is already over 1 at 0.3 eV, the lowest energy that is looked at, so no onset is given. A clear window, in which it stays under 1 just above the plasmon, is looked for only where the plasmon lies under 5 eV.", "At 633 nm, depending on the polarisation, it reflects 69% across c and 74% along c, a contrast of 5 points.", "The absorption of a small sphere of it in water has no strong, clear peak between 0.5 and 5 eV, but rises to 62 μm² per μm³ by 5 eV. The sphere's plasmon needs ε₁ near −3.5 and a small ε₂.", "From 2.78 eV to 3.33 eV, ε₁ is negative for one polarisation and positive for another, and that is the widest of several such stretches. But to count as hyperbolic it has to be larger in size than ε₂ in both, and no such range is 0.05 eV wide. Within that stretch it comes nearest at 3.00 eV, where ε is 1.8 + 8.4i across c and −1.1 + 9.7i along c."]}, "run_times": {"this_property": ["r²SCAN single point with independent-particle optics (12 atoms, 384 k-points, 192-point k-mesh for the optics, 151 bands, k·p interpolation between the k-points): 1.8 min on 4 vCPUs (AMD EPYC)."]}}